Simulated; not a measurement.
{"material": "amorphous B₀.₈Si₀.₂O₀.₆₄N₀.₆₄ on GaAs", "family": "amorphous insulators on silicon, germanium and other cubic channels", "design": {"channel": "GaAs", "host": "B", "guest": "Si", "share": 0.2, "nitrogen": 0.5}, "what": "one cell of amorphous B₀.₈Si₀.₂O₀.₆₄N₀.₆₄", "formula": "B49N39O39Si12", "method": "Quenched from the melt with the learned potential PET-MAD, which also gave the vibrations, and relaxed with its cell in r²SCAN (our DFT code). The gap with vibrations is from one snapshot, so its difference from the gap at rest is noisy. A gap is at Γ. It passes over one filled level for every 20 anions, and up to as many empty ones that are spread over fewer than ten atoms. The optical permittivity is from r²SCAN in VASP.", "check_against_measurements": {"summary": "This method failed its check, against internal photoemission from one group on 12 channels and photoemission from seven groups on silicon. Between channels, a change in the insulator's conduction edge over the channel's valence edge was 0.68 eV off (root mean square), where 0.5 was allowed and predicting no change gives 0.70. A change of insulator was 0.69 eV off for electrons, against 0.64, and 0.87 for holes, against 0.92. Without silica, both were about twice as far off as predicting no change. Against internal photoemission, the conduction edges of insulators other than silica lay 0.5 eV too low on silicon, on average, and 0.5 eV too high on germanium. Barriers for holes were 0.7 eV too high on average, and Al₂O₃'s and HfO₂'s on silicon 0.9 to 2.3 eV too high. Nine of the alloy channels weren't compared, SiGe among them. The channel's gap, which the barrier for electrons subtracts, is unchecked, as are the density, the permittivity and the bonds.", "properties": {}}, "caveats": ["By our own rule, a cell is partly crystallised if its cations' strongest Bragg peak is over half a perfect crystal's. Glassy ones have 0.15 to 0.4 of it, and some lie between.", "The hybrid's gaps of these glasses can miss those of real films by about 2 eV either way. Silica's is 9.9 eV against a measured 8.9 (Afanas'ev and Stesmans, 2000)."], "quench_ps": 14.4, "partly_crystallised": false, "density_g_cm3": 1.865, "optical_permittivity_zz": 2.516, "gap_ev": {"r2scan": 4.59, "hse06": 5.488, "dielectric_dependent_pbe0": 7.617, "dielectric_dependent_pbe0_with_vibrations": 7.267}, "cations": {"B": {"anions_around": 2.959, "median_bond_angstrom": 1.434}, "Si": {"anions_around": 4.083, "median_bond_angstrom": 1.665}}, "largest_force_left_ev_angstrom": 0.04, "structure_from_learned_potential": {"lattice_angstrom": [[12.137, 0.0, 0.0], [0.0, 12.137, 0.0], [0.0, 0.0, 12.137]], "sites_fractional": [["O", 0.2338, 0.5053, 0.2835], ["B", 0.8196, 0.2476, 0.1353], ["B", 0.8548, 0.194, 0.5119], ["B", 0.8638, 0.0243, 0.6318], ["N", 0.2761, 0.6936, 0.2131], ["O", 0.3612, 0.3585, 0.2032], ["B", 0.6085, 0.598, 0.4825], ["B", 0.4465, 0.4332, 0.2004], ["N", 0.0274, 0.7811, 0.935], ["Si", 0.5387, 0.6253, 0.2594], ["N", 0.1547, 0.868, 0.2377], ["O", 0.5184, 0.5783, 0.5486], ["Si", 0.8844, 0.3597, 0.3724], ["B", 0.9526, 0.8619, 0.685], ["N", 0.6352, 0.1392, 0.4666], ["B", 0.2348, 0.3832, 0.7284], ["N", 0.0195, 0.9492, 0.0798], ["Si", 0.7572, 0.1, 0.0048], ["O", 0.5975, 0.79, 0.4782], ["B", 0.0365, 0.6811, 0.639], ["O", 0.3096, 0.9058, 0.7458], ["O", 0.0548, 0.1417, 0.2043], ["O", 0.3184, 0.1393, 0.1457], ["B", 0.8355, 0.4518, 0.1771], ["N", 0.1214, 0.7495, 0.5957], ["B", 0.3913, 0.6589, 0.8322], ["N", 0.5298, 0.1239, 0.655], ["B", 0.3079, 0.5813, 0.2414], ["Si", 0.7565, 0.6536, 0.1375], ["B", 0.2893, 0.9801, 0.6626], ["B", 0.9959, 0.3421, 0.5438], ["B", 0.6798, 0.2397, 0.4195], ["N", 0.3756, 0.6012, 0.7304], ["N", 0.2806, 0.6168, 0.5635], ["N", 0.8434, 0.4677, 0.2925], ["O", 0.8537, 0.4265, 0.9166], ["O", 0.3987, 0.6178, 0.9405], ["N", 0.7979, 0.1146, 0.8686], ["N", 0.7658, 0.7664, 0.0606], ["Si", 0.0131, 0.2222, 0.6819], ["B", 0.5416, 0.1563, 0.5373], ["O", 0.8193, 0.6645, 0.2591], ["O", 0.6092, 0.3028, 0.3578], ["B", 0.5319, 0.829, 0.5605], ["B", 0.0479, 0.0402, 0.7064], ["B", 0.2172, 0.7099, 0.5302], ["N", 0.8107, 0.532, 0.0919], ["B", 0.4021, 0.1648, 0.2142], ["B", 0.1733, 0.7528, 0.2007], ["O", 0.3493, 0.9071, 0.222], ["O", 0.2578, 0.9664, 0.3823], ["B", 0.5254, 0.1638, 0.0554], ["B", 0.4156, 0.1474, 0.6238], ["N", 0.7944, 0.2662, 0.4371], ["O", 0.7906, 0.7804, 0.4609], ["O", 0.7246, 0.244, 0.1964], ["B", 0.136, 0.8653, 0.6232], ["B", 0.0504, 0.9026, 0.9712], ["B", 0.8539, 0.5825, 0.3285], ["O", 0.859, 0.909, 0.6468], ["B", 0.0677, 0.4807, 0.6861], ["Si", 0.9678, 0.3782, 0.8658], ["B", 0.8376, 0.438, 0.0249], ["O", 0.6872, 0.9838, 0.7618], ["B", 0.063, 0.6938, 0.0234], ["O", 0.1129, 0.9664, 0.9059], ["O", 0.308, 0.3261, 0.4094], ["N", 0.9423, 0.2582, 0.7986], ["B", 0.4006, 0.8832, 0.8085], ["N", 0.4244, 0.5467, 0.2276], ["N", 0.7411, 0.9602, 0.9641], ["B", 0.2525, 0.9222, 0.2783], ["O", 0.0026, 0.4749, 0.7823], ["N", 0.3188, 0.0953, 0.6677], ["B", 0.6977, 0.8417, 0.461], ["B", 0.0928, 0.4783, 0.9891], ["O", 0.7001, 0.9511, 0.4432], ["B", 0.7423, 0.0097, 0.8539], ["O", 0.2516, 0.7812, 0.4486], ["B", 0.3751, 0.2325, 0.4175], ["N", 0.5146, 0.1796, 0.1741], ["N", 0.0835, 0.5825, 0.0021], ["N", 0.1937, 0.4892, 0.7147], ["Si", 0.3872, 0.7831, 0.1921], ["O", 0.4833, 0.9604, 0.8142], ["N", 0.079, 0.7482, 0.126], ["N", 0.9321, 0.083, 0.7129], ["O", 0.4878, 0.7491, 0.2724], ["B", 0.4158, 0.7296, 0.9672], ["O", 0.3885, 0.1674, 0.3279], ["B", 0.1606, 0.0649, 0.952], ["O", 0.4372, 0.1675, 0.9888], ["N", 0.0201, 0.5679, 0.6054], ["O", 0.5527, 0.3982, 0.1803], ["O", 0.4277, 0.7789, 0.0651], ["B", 0.0717, 0.8685, 0.1515], ["B", 0.2729, 0.5674, 0.6759], ["N", 0.0779, 0.3672, 0.963], ["N", 0.2587, 0.2814, 0.7279], ["B", 0.0574, 0.2417, 0.2566], ["B", 0.2463, 0.8945, 0.4666], ["B", 0.9597, 0.5376, 0.5068], ["Si", 0.5986, 0.2789, 0.2259], ["N", 0.2231, 0.9301, 0.577], ["O", 0.6343, 0.1495, 0.0148], ["B", 0.7966, 0.6697, 0.4815], ["B", 0.7503, 0.8588, 0.0134], ["O", 0.5615, 0.9213, 0.6119], ["O", 0.7109, 0.6127, 0.5301], ["O", 0.0599, 0.36, 0.6364], ["N", 0.8144, 0.0845, 0.5443], ["O", 0.6013, 0.5874, 0.3708], ["O", 0.9607, 0.2754, 0.3025], ["Si", 0.0011, 0.0976, 0.0898], ["N", 0.9596, 0.2307, 0.5511], ["Si", 0.5618, 0.0034, 0.7165], ["Si", 0.26, 0.3723, 0.2917], ["N", 0.8923, 0.6113, 0.4399], ["B", 0.2354, 0.1707, 0.7022], ["B", 0.715, 0.0525, 0.485], ["O", 0.2687, 0.0691, 0.9643], ["N", 0.9646, 0.7438, 0.7255], ["N", 0.0835, 0.1517, 0.986], ["B", 0.3217, 0.161, 0.027], ["N", 0.1201, 0.1331, 0.7046], ["N", 0.0536, 0.9238, 0.6858], ["B", 0.1429, 0.2613, 0.9877], ["O", 0.1499, 0.3051, 0.2608], ["B", 0.9964, 0.7546, 0.8319], ["N", 0.9625, 0.4231, 0.4713], ["B", 0.8846, 0.1549, 0.8042], ["N", 0.8605, 0.1405, 0.0913], ["N", 0.4106, 0.7762, 0.8576], ["N", 0.8604, 0.3549, 0.1103], ["O", 0.6272, 0.628, 0.1618], ["O", 0.2518, 0.263, 0.003], ["N", 0.4333, 0.2047, 0.5194], ["O", 0.4405, 0.7745, 0.593], ["Si", 0.4163, 0.6441, 0.6007]]}, "structure_after_r2scan": {"lattice_angstrom": [[12.029, 0.299, -0.344], [0.299, 11.865, 0.145], [-0.344, 0.145, 12.727]], "sites_fractional": [["O", 0.2307, 0.5057, 0.2652], ["B", 0.8319, 0.2536, 0.1331], ["B", 0.867, 0.1952, 0.5219], ["B", 0.8708, 0.029, 0.6512], ["N", 0.2659, 0.6975, 0.2083], ["O", 0.3632, 0.3581, 0.189], ["B", 0.5927, 0.5999, 0.477], ["B", 0.4465, 0.4338, 0.1895], ["N", 0.0268, 0.7818, 0.9404], ["Si", 0.5312, 0.6303, 0.2512], ["N", 0.1296, 0.8656, 0.2422], ["O", 0.5076, 0.5827, 0.5441], ["Si", 0.9047, 0.3534, 0.3782], ["B", 0.9626, 0.8622, 0.7012], ["N", 0.6464, 0.1537, 0.4741], ["B", 0.2435, 0.3838, 0.7373], ["N", 0.0172, 0.951, 0.0712], ["Si", 0.7632, 0.1096, 0.9993], ["O", 0.5823, 0.8028, 0.4795], ["B", 0.0306, 0.6805, 0.6437], ["O", 0.3032, 0.9124, 0.7303], ["O", 0.0562, 0.1375, 0.2004], ["O", 0.3357, 0.1322, 0.139], ["B", 0.8534, 0.4544, 0.1851], ["N", 0.104, 0.75, 0.5911], ["B", 0.3841, 0.6654, 0.826], ["N", 0.5223, 0.0793, 0.6179], ["B", 0.3035, 0.5829, 0.23], ["Si", 0.7549, 0.6578, 0.1484], ["B", 0.2784, 0.9819, 0.6432], ["B", 0.0061, 0.3406, 0.558], ["B", 0.6923, 0.2446, 0.416], ["N", 0.3745, 0.6097, 0.7263], ["N", 0.2682, 0.6144, 0.5672], ["N", 0.8599, 0.4652, 0.296], ["O", 0.8638, 0.4395, 0.9325], ["O", 0.3722, 0.6241, 0.9297], ["N", 0.8024, 0.1203, 0.8706], ["N", 0.7545, 0.7759, 0.0752], ["Si", 0.0156, 0.224, 0.7005], ["B", 0.5424, 0.1442, 0.52], ["O", 0.8154, 0.6674, 0.2685], ["O", 0.6224, 0.3029, 0.3436], ["B", 0.5296, 0.8172, 0.5703], ["B", 0.059, 0.0389, 0.7227], ["B", 0.1951, 0.7054, 0.5276], ["N", 0.8236, 0.5402, 0.1036], ["B", 0.4207, 0.1586, 0.205], ["B", 0.1557, 0.751, 0.2039], ["O", 0.3188, 0.9132, 0.2137], ["O", 0.2446, 0.959, 0.3774], ["B", 0.537, 0.167, 0.0538], ["B", 0.4091, 0.1287, 0.5917], ["N", 0.8103, 0.2636, 0.4361], ["O", 0.7803, 0.7794, 0.4735], ["O", 0.7405, 0.2531, 0.192], ["B", 0.1293, 0.8646, 0.6194], ["B", 0.0518, 0.9024, 0.9722], ["B", 0.8549, 0.5804, 0.3348], ["O", 0.8634, 0.9127, 0.6696], ["B", 0.0652, 0.4814, 0.6974], ["Si", 0.9703, 0.3869, 0.8727], ["B", 0.8549, 0.4479, 0.0373], ["O", 0.6887, 0.9953, 0.7658], ["B", 0.0568, 0.6928, 0.0298], ["O", 0.1199, 0.9612, 0.9137], ["O", 0.3035, 0.3154, 0.3804], ["N", 0.9424, 0.2663, 0.8072], ["B", 0.3952, 0.8907, 0.7975], ["N", 0.4209, 0.5485, 0.2165], ["N", 0.7404, 0.968, 0.9638], ["B", 0.2301, 0.9203, 0.2767], ["O", 0.0035, 0.4826, 0.79], ["N", 0.3098, 0.0983, 0.6389], ["B", 0.6872, 0.8462, 0.4802], ["B", 0.1025, 0.4759, 0.9942], ["O", 0.6916, 0.958, 0.4846], ["B", 0.7431, 0.0169, 0.8566], ["O", 0.2211, 0.7742, 0.4448], ["B", 0.3798, 0.2243, 0.3952], ["N", 0.5317, 0.1767, 0.1677], ["N", 0.0882, 0.5819, 0.0079], ["N", 0.1953, 0.4927, 0.7224], ["Si", 0.3654, 0.7915, 0.1755], ["O", 0.4791, 0.9648, 0.8008], ["N", 0.0603, 0.7432, 0.1301], ["N", 0.94, 0.0867, 0.7302], ["O", 0.4799, 0.7597, 0.2439], ["B", 0.3888, 0.7376, 0.9567], ["O", 0.4112, 0.1611, 0.3135], ["B", 0.1701, 0.0581, 0.9577], ["O", 0.4466, 0.1601, 0.9893], ["N", 0.0124, 0.5667, 0.6132], ["O", 0.5541, 0.3993, 0.1707], ["O", 0.3851, 0.7883, 0.0502], ["B", 0.0544, 0.8658, 0.1499], ["B", 0.2698, 0.569, 0.6776], ["N", 0.085, 0.3661, 0.9646], ["N", 0.2702, 0.2788, 0.7333], ["B", 0.0654, 0.2389, 0.2492], ["B", 0.2254, 0.8893, 0.4599], ["B", 0.9609, 0.534, 0.5127], ["Si", 0.6118, 0.2795, 0.218], ["N", 0.2086, 0.9271, 0.5653], ["O", 0.6434, 0.1706, 0.0127], ["B", 0.7864, 0.6643, 0.4821], ["B", 0.7426, 0.8667, 0.0194], ["O", 0.5857, 0.8595, 0.6543], ["O", 0.6999, 0.6064, 0.5199], ["O", 0.0588, 0.3617, 0.6553], ["N", 0.8255, 0.089, 0.5602], ["O", 0.577, 0.5974, 0.3705], ["O", 0.9887, 0.2668, 0.3205], ["Si", 0.009, 0.1001, 0.0848], ["N", 0.9681, 0.2306, 0.5697], ["Si", 0.5661, 0.9801, 0.7106], ["Si", 0.2591, 0.3698, 0.2662], ["N", 0.884, 0.6043, 0.4452], ["B", 0.2424, 0.171, 0.701], ["B", 0.7231, 0.0613, 0.506], ["O", 0.2801, 0.059, 0.9674], ["N", 0.9773, 0.7399, 0.7375], ["N", 0.0945, 0.1492, 0.9917], ["B", 0.3335, 0.1529, 0.0249], ["N", 0.1301, 0.1318, 0.7243], ["N", 0.0631, 0.9223, 0.6944], ["B", 0.1518, 0.2578, 0.9891], ["O", 0.1493, 0.3075, 0.2264], ["B", 0.0061, 0.7477, 0.8407], ["N", 0.9791, 0.4188, 0.4777], ["B", 0.8888, 0.1609, 0.8134], ["N", 0.8681, 0.1489, 0.0827], ["N", 0.4048, 0.783, 0.8523], ["N", 0.8828, 0.3588, 0.1198], ["O", 0.6291, 0.6223, 0.1709], ["O", 0.2624, 0.2578, 0.9987], ["N", 0.4314, 0.1952, 0.4987], ["O", 0.4246, 0.7812, 0.5787], ["Si", 0.4048, 0.6482, 0.5979]]}, "run_times": ["r²SCAN and HSE06 on the channel's crystal in our DFT code (8 atoms): 46 s on 16 vCPUs (Intel Xeon).", "melt, quench and vibrations of the glass with PET-MAD, 6 runs (139 atoms): 1,446 to 3,220 s each on 4 vCPUs (AMD EPYC, Intel Xeon).", "r²SCAN relaxation of the glass in our DFT code, 6 runs (139 atoms): 175 to 737 s each on 16 vCPUs (AMD EPYC, Intel Xeon).", "levels of the glass in our DFT code, once with HSE06 and twice with dielectric-dependent PBE0, 6 runs (139 atoms): 303 to 923 s each on 16 vCPUs (AMD EPYC, Intel Xeon).", "melt and quench of the insulator on the channel with PET-MAD, 10 runs (280 atoms): 1,276 to 3,582 s each on 16 vCPUs (AMD EPYC).", "r²SCAN relaxation of the stack in our DFT code, 10 runs (280 atoms): 317 to 791 s each on 16 vCPUs (AMD EPYC, Intel Xeon)."]}